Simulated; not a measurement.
{"formula": "CsLiSnSe2", "space_group": "C2/m", "property": "Mössbauer parameters", "of": {"nucleus": "119Sn"}, "method": {"name": "r²SCAN+rVV10", "program": "dft", "known_error": "In our tests its isomer shifts missed 27 measured ones by 0.12 mm/s on average, and its splittings were typically a quarter off, and too large for tin(II)."}, "notes": ["The parameters are for atoms at rest. Velocities are for the γ ray of 23.87 keV. The splitting has the sign of eQVzz, for the excited level's tabulated quadrupole moment Q of −132 mb (Stone, IAEA, INDC(NDS)-0833, 2021).", "The isomer shift is against CaSnO₃ or SnO₂, from the density at the nucleus by a straight line that is fitted to the measured shifts of 27 sites. How well it ranks similar crystals hasn't been tested.", "Spin–orbit coupling is left out, which can move the gradients at and beside Sn. In our tests it moved some heavy elements' by next to nothing, and Bi's in Bi₂Se₃ by over half.", "The remaining notes are on the crystal's structure and ground state.", "The gap in r²SCAN+rVV10 is typically 20 to 30% too narrow, by our tests."], "structure": {"cell": {"a": 15.865, "b": 4.239, "c": 9.85, "beta": 93.32}, "sites": [["Cs", "4i", 0.1465, 0, 0.3062], ["Li", "4i", 0.2015, 0, 0.9297], ["Sn", "4i", 0.4307, 0, 0.234], ["Se", "4i", 0.163, 0, 0.6727], ["Se", "4i", 0.3629, 0, 0.9858]], "relaxed_in": "r²SCAN+rVV10", "starting_structure": "a calculated one from the Alexandria database"}, "values": {"sites": {"Sn": {"isomer_shift_mm_per_s": 2.93, "quadrupole_splitting_mm_per_s": 1.65, "Vzz_1e21_V_per_m2": -19.9, "asymmetry": 0.07, "Vzz_axis": "at 33° to its shortest bond (to Se)"}}}, "ground_state": {"method": "r²SCAN+rVV10", "program": "dft", "energy_above_hull_meV_per_atom": 73, "magnetic_order": "none"}, "notes_on_the_results": {"notes": ["By Löwdin's projections, Sn's valence shell holds 1.68 s and 1.95 p electrons, of which the p orbital along the axis of Vzz holds 0.82 electrons, and the two across it 0.57 each on average. These counts move charge from anions to cations, so they compare only between sites with like neighbours, and to about 0.03 electron. In our tests such counts followed large changes of a gradient, but not always those of about 10%. In a few test crystals an s electron was worth about +3.6 mm/s of shift, and a p electron −0.4."]}, "run_times": {"this_property": ["r²SCAN+rVV10 single point with electric field gradients (10 atoms, 120 k-points): 13 s on 16 vCPUs (Intel Xeon).", "r²SCAN+rVV10 single point (10 atoms, 120 k-points): 13 s on 16 vCPUs (Intel Xeon).", "Together these used 6.9 vCPU-minutes."]}}